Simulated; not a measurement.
{"formula": "Ag2MnF6", "space_group": "C2/m", "property": "infrared spectrum", "method": {"name": "r²SCAN+U (U = 1.7 eV on Mn), from the harmonic vibrations at Γ and the Born charges, with those charges from Berry phases, and with the electronic permittivity in HSE06", "program": "dft", "known_error": "In our tests of r²SCAN on 200 measured infrared and Raman lines of 41 crystals, half of the frequencies were within 1.6% and nine in ten within 7%, soft ones worst, but no intensity was compared with a measurement; none of those tests was on a magnet."}, "notes": ["In our tests HSE06's electronic permittivity was 5% below the measured one in MnO, and 7 to 25% below PBEsol+U's in four oxides.", "By symmetry, the optical modes are 7Ag + 5Bg, seen in Raman spectra alone; and 5Au + 7Bu, seen in infrared spectra alone.", "Only a few kinds of bond are examined in naming a mode's motion, so it may also stretch others.", "The lines are at their harmonic, transverse frequencies, and a negative one is imaginary. Stability away from Γ wasn't calculated. Intensities are areas, averaged over directions and for a mole of the formula as it's written. A relative one has the largest as 100, and is null where symmetry forbids the line. Brackets give the direction of the field that is absorbed. Only the main shares of the kinetic energy are given.", "The remaining notes are on the crystal's structure and ground state.", "In our tests on five chlorides and bromides, the gap in r²SCAN with a U was up to 1.5 eV too narrow. We have tested no fluoride, whose gap may be several eV too narrow.", "r²SCAN+U can choose the wrong magnetic order, or give one to a crystal that really has none."], "caution": "Some of these results are doubtful; see the notes after them.", "values": {"infrared_active_lines": 12, "strongest_line_cm-1": 583, "its_intensity_km_per_mol": 733, "total_intensity_km_per_mol": 2391, "highest_polar_longitudinal_frequency_cm-1": 663, "lines": [{"frequency_cm-1": -12, "symmetry": "Bg", "relative_intensity": null, "raman_active": true, "kinetic_energy": "F 97%", "motion": "turns MnF₆ groups"}, {"frequency_cm-1": 59, "symmetry": "Ag", "relative_intensity": null, "raman_active": true, "kinetic_energy": "Ag 76%, F 24%"}, {"frequency_cm-1": 87, "symmetry": "Bu (⊥ b)", "relative_intensity": 9, "raman_active": false, "kinetic_energy": "F 43%, Ag 43%", "motion": "shifts MnF₆ groups"}, {"frequency_cm-1": 98, "symmetry": "Bg", "relative_intensity": null, "raman_active": true, "kinetic_energy": "Ag 54%, F 46%"}, {"frequency_cm-1": 116, "symmetry": "Ag", "relative_intensity": null, "raman_active": true, "kinetic_energy": "Ag 97%"}, {"frequency_cm-1": 118, "symmetry": "Bg", "relative_intensity": null, "raman_active": true, "kinetic_energy": "F 58%, Ag 42%", "motion": "turns MnF₆ groups"}, {"frequency_cm-1": 129, "symmetry": "Au (∥ b)", "relative_intensity": 8, "raman_active": false, "kinetic_energy": "F 44%, Ag 40%, Mn 15%"}, {"frequency_cm-1": 141, "symmetry": "Ag", "relative_intensity": null, "raman_active": true, "kinetic_energy": "F 74%, Ag 26%", "motion": "turns MnF₆ groups"}, {"frequency_cm-1": 164, "symmetry": "Bu (⊥ b)", "relative_intensity": 19, "raman_active": false, "kinetic_energy": "Ag 43%, F 42%, Mn 15%"}, {"frequency_cm-1": 202, "symmetry": "Au (∥ b)", "relative_intensity": 0, "raman_active": false, "kinetic_energy": "F 99%", "motion": "bends MnF₆ groups"}, {"frequency_cm-1": 228, "symmetry": "Au (∥ b)", "relative_intensity": 0, "raman_active": false, "kinetic_energy": "F 96%", "motion": "bends MnF₆ groups"}, {"frequency_cm-1": 270, "symmetry": "Bu (⊥ b)", "relative_intensity": 0, "raman_active": false, "kinetic_energy": "F 98%", "motion": "bends MnF₆ groups"}, {"frequency_cm-1": 273, "symmetry": "Bg", "relative_intensity": null, "raman_active": true, "kinetic_energy": "F 100%", "motion": "bends MnF₆ groups"}, {"frequency_cm-1": 285, "symmetry": "Au (∥ b)", "relative_intensity": 0, "raman_active": false, "kinetic_energy": "F 76%, Mn 24%", "motion": "bends MnF₆ groups"}, {"frequency_cm-1": 292, "symmetry": "Ag", "relative_intensity": null, "raman_active": true, "kinetic_energy": "F 100%", "motion": "bends MnF₆ groups"}, {"frequency_cm-1": 304, "symmetry": "Ag", "relative_intensity": null, "raman_active": true, "kinetic_energy": "F 99%", "motion": "bends MnF₆ groups"}, {"frequency_cm-1": 307, "symmetry": "Bu (⊥ b)", "relative_intensity": 2, "raman_active": false, "kinetic_energy": "F 73%, Mn 27%", "motion": "bends MnF₆ groups"}, {"frequency_cm-1": 339, "symmetry": "Bu (⊥ b)", "relative_intensity": 6, "raman_active": false, "kinetic_energy": "F 77%, Mn 23%", "motion": "bends MnF₆ groups"}, {"frequency_cm-1": 483, "symmetry": "Ag", "relative_intensity": null, "raman_active": true, "kinetic_energy": "F 100%", "motion": "stretches Mn–F antisymmetrically"}, {"frequency_cm-1": 486, "symmetry": "Bg", "relative_intensity": null, "raman_active": true, "kinetic_energy": "F 100%", "motion": "stretches Mn–F antisymmetrically"}, {"frequency_cm-1": 546, "symmetry": "Ag", "relative_intensity": null, "raman_active": true, "kinetic_energy": "F 100%", "motion": "stretches Mn–F symmetrically"}, {"frequency_cm-1": 562, "symmetry": "Au (∥ b)", "relative_intensity": 89, "raman_active": false, "kinetic_energy": "F 55%, Mn 45%", "motion": "stretches Mn–F antisymmetrically"}, {"frequency_cm-1": 569, "symmetry": "Bu (⊥ b)", "relative_intensity": 93, "raman_active": false, "kinetic_energy": "F 53%, Mn 47%", "motion": "stretches Mn–F antisymmetrically"}, {"frequency_cm-1": 583, "symmetry": "Bu (⊥ b)", "relative_intensity": 100, "raman_active": false, "kinetic_energy": "F 54%, Mn 45%", "motion": "stretches Mn–F antisymmetrically"}]}, "structure": {"cell": {"a": 6.63, "b": 7.154, "c": 5.624, "beta": 114.47}, "sites": [["Ag", "4i", 0.354, 0, 0.6356], ["Mn", "2a", 0, 0, 0], ["F", "4i", 0.2815, 0, 0.0219], ["F", "8j", 0.0807, 0.175, 0.2594]], "relaxed_in": "r²SCAN+U (U = 1.7 eV on Mn)", "starting_structure": "a calculated one from the Alexandria database"}, "ground_state": {"method": "r²SCAN+U", "program": "dft", "energy_above_hull_meV_per_atom": 0, "magnetic_order": "ferromagnetic", "kind_of_order_is_decided_in_this_method": false}, "notes_on_the_results": {"notes": ["The second strongest line, at 569 cm⁻¹, is 93% as strong as the strongest, so a small error could make them change places.", "The Born charges, as means over directions and each element's atoms, are 1.31 for Ag, 3.81 for Mn and −1.07 for F. A line's dipole needn't follow from the mean Born charges, since their principal values run from −2.08 to −0.46 for F.", "The lowest vibration at Γ, at 12i cm⁻¹, is too near zero to tell whether the crystal would distort.", "The remaining notes are on the crystal's structure and ground state.", "The magnetic order is undecided, since the lowest states are too close to rank with confidence.", "The gap depends on the order: in r²SCAN+U and on the same k-points, another state, with opposed spins and no net moment, has a gap that is 0.07 eV wider."]}, "run_times": {"this_property": ["r²SCAN+U finite-difference Γ-point phonons with their ground state (9 atoms, 128 k-points, spin-polarised): 58 s on 16 vCPUs (AMD EPYC).", "r²SCAN+U single point with Berry-phase polarisation, 6 runs (9 atoms, 180 k-points, spin-polarised): 9 to 14 s each on 4 vCPUs (AMD EPYC), summing to 77 s.", "r²SCAN+U single point with Berry-phase polarisation, 11 runs (9 atoms, 180 k-points, spin-polarised): 7 to 11 s each on 16 vCPUs (AMD EPYC), summing to 98 s.", "HSE06 single point (9 atoms, 45 k-points, spin-polarised): 12 s on 16 vCPUs (AMD EPYC).", "HSE06 DFPT permittivity and Born charges with their ground state (9 atoms, 45 k-points, further k-points of its own for the field's response, spin-polarised): 1.9 min on 16 vCPUs (AMD EPYC).", "Together these used 81 vCPU-minutes."]}}